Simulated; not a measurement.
{"formula": "Ag2AuPS4", "space_group": "Fmm2", "property": "dielectric response", "method": {"name": "r²SCAN perturbation theory, at 0 K", "program": "dft", "known_error": "In our tests against measurements, in r²SCAN, electronic permittivities over 5, in transition metals' compounds, were typically 16% too high (12 crystals)."}, "notes": ["In our tests on crystals that have gaps under 1.5 eV and no Pb or Bi, the electronic permittivity was up to 40% off.", "The indices and the reflectance, at normal incidence, hold well below the gap and above the vibrations, and the polarisability is by Clausius and Mossotti's relation. A single permittivity is a mean over directions, and the single index and the reflectance follow from the mean electronic permittivity. The principal indices are listed lowest first, and the birefringence is their spread.", "Tensors have x along a and y in the plane of a and b, and a Born tensor is that of the atom at its site's listed position, with a row for each direction of the field. An element's sites are numbered in the structure's order.", "The listed frequencies are harmonic, at Γ and transverse, with each degenerate set given once, and a negative one is imaginary. Stability away from Γ wasn't calculated.", "The values leave out spin–orbit coupling.", "The remaining notes are on the crystal's structure and ground state.", "r²SCAN puts Cu's and Ag's filled d levels too high, so such a compound's gap is typically 0.6 to 1.1 eV too narrow, and can close."], "caution": "Some of these results are doubtful; see the notes after them.", "structure": {"cell": {"a": 7.624, "b": 8.715, "c": 10.742}, "sites": [["Ag", "8b", 0.25, 0.25, 0], ["Au", "4a", 0, 0, 0.1752], ["P", "4a", 0, 0, 0.7515], ["S", "8c", 0, 0.2011, 0.8431], ["S", "8d", 0.2063, 0, 0.6175]], "relaxed_in": "r²SCAN", "starting_structure": "a calculated one from the Alexandria database"}, "values": {"static_permittivity": null, "electronic_permittivity": 6.89, "ionic_permittivity": null, "refractive_index": 2.62, "principal_refractive_indices": [2.538, 2.539, 2.79], "birefringence": 0.253, "reflectance_below_the_gap": 0.201, "electronic_polarisability_Å3_per_formula_unit": 28.2, "static_permittivity_tensor": null, "electronic_permittivity_tensor": [[7.79, 0, 0], [0, 6.44, 0], [0, 0, 6.45]], "born_charges_e": [{"site": "Ag", "mean": 1.13, "tensor": [[1.09, 0.28, 0], [0.1, 1.08, 0], [0, 0, 1.22]]}, {"site": "Au", "mean": 0.62, "tensor": [[0.65, 0, 0], [0, 0.91, 0], [0, 0, 0.3]]}, {"site": "P", "mean": 3.36, "tensor": [[2.93, 0, 0], [0, 3.78, 0], [0, 0, 3.37]]}, {"site": "S1", "mean": -1.68, "tensor": [[-0.93, 0, 0], [0, -2.56, -0.75], [0, -1.18, -1.55]]}, {"site": "S2", "mean": -1.44, "tensor": [[-1.95, 0, 1.22], [0, -0.86, 0], [0.72, 0, -1.51]]}], "infrared_active_frequencies_cm-1": [-18, 17, 41, 57, 75, 82, 137, 145, 193, 219, 268, 274, 275, 337, 408, 412, 500, 563], "permittivity_that_each_adds": null, "other_optical_frequencies_cm-1": [40, 210, 264], "highest_polar_longitudinal_frequency_cm-1": 595}, "ground_state": {"method": "r²SCAN", "program": "dft", "energy_above_hull_meV_per_atom": 59, "magnetic_order": "none"}, "notes_on_the_results": {"notes": ["The static permittivity is too unsure to count as a result. A polar vibration, at 18i cm⁻¹, is too near zero to tell whether the crystal would distort, since for such a vibration a real frequency under 20 cm⁻¹ can't be told from an imaginary one. From the electrons and the real vibrations alone, the static permittivity would be 15.2 along a, 11.2 along b and 8.67 along c, with a mean of 11.7. That leaves out a polar vibration that came out imaginary or at zero, so a real crystal's value may be far higher for a field along that vibration's dipole.", "The lowest optical vibration's kinetic energy is 66% Ag, 17% S and 17% Au, and the highest one's 63% P and 37% S.", "By site, the lowest vibration's kinetic energy is 66% Ag, 17% Au and 15% S1."]}, "run_times": {"this_property": ["r²SCAN DFPT Γ-point phonons, permittivity and Born charges with their ground state (8 atoms, 105 k-points, further k-points of its own for the field's response): 54 s on 16 vCPUs (Intel Xeon).", "r²SCAN DFPT Γ-point phonons with their ground state (8 atoms, 384 k-points): 78 s on 16 vCPUs (Intel Xeon).", "Together these used 35 vCPU-minutes."]}}